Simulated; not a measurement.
{"formula": "AlTi2O5", "space_group": "Cmcm", "property": "relaxed structure and formation energy", "method": {"name": "r²SCAN", "program": "dft", "known_error": "On oxides and halides in our tests, it missed measured formation enthalpies by 0.07 eV per atom and volumes by 1% on average. Its competing phases and elements may have used one too. Put on one zero, their energies agreed within 0.13 meV per atom in nine of ten, but about one magnetic run in fifty ended in another state."}, "notes": ["A learned potential took the relaxation's first steps, and DFT finished it. No distortion of lower symmetry was looked for, except any that an order of spins or orbitals brings, so the crystal may be unstable against one.", "The hull is built from a list of measured and predicted phases of these elements, in the same method. Most of those were relaxed by a learned potential and then loosely by DFT, which in a few left the potential's cell as it was.", "In our tests the cohesive energies of 22 transition metals missed by 0.4 eV per atom on average, and a compound carries its elements' errors in proportion.", "The states at the Fermi level are averaged over about 0.1 eV.", "A label such as O1 counts that element's sites, in the structure's order.", "The formation energy is relative to fcc Al, ω-Ti (lower in r²SCAN than its usual form) and O₂ molecules.", "Our list of phases has no other structure of this formula, so none was compared.", "Without a U, r²SCAN can turn an insulating oxide or halide with moments into a metal.", "r²SCAN can give a metal moments that are too large, or that the real one lacks, and can choose the wrong order."], "values": {"formation_energy_eV_per_atom": -3.25, "energy_above_hull_meV_per_atom": 28, "cohesive_energy_eV_per_atom": 6.65, "band_gap_eV": 0.0, "states_at_fermi_level_per_eV_per_atom": 0.26, "unenhanced_sommerfeld_coefficient_mJ_per_K2_per_mol_of_atoms": 0.62, "density_g_per_cm3": 3.88, "volume_Å3_per_atom": 10.84, "magnetic_order": "ferromagnetic", "kind_of_order_is_decided_in_this_method": true, "net_moment_μB_per_formula_unit": 1.0, "dimensions_of_bonding": 3, "is_polar": false, "nearest_neighbours_Å": {"Al–O": 1.84, "Ti–O": 1.87}, "neighbours": {"Al": "6 O (2 at 1.84, 2 at 1.92 and 2 at 1.98 Å) [AlO₆ octahedron, angles 81 to 107°]", "Ti": "6 O at 1.87 to 2.30 Å", "O1": "2 Al at 1.92 Å (151° apart) and 2 Ti at 2.13 Å", "O2": "1 Al at 1.84 Å and 2 Ti at 1.87 and 1.95 Å", "O3": "3 Ti (2 at 1.94 and 1 at 2.30 Å) and 1 Al at 1.98 Å"}, "shortest_distances_of_other_pairs_Å": {"Ti–Ti": 2.89, "Al–Ti": 3.07, "Al–Al": 3.71}, "lowest_mixture_of_other_formulas": [{"formula": "Ti4O7", "space_group": "P-1", "share_of_atoms": 0.688, "formation_energy_eV_per_atom": -3.264, "structure_is_from": "the Materials Project"}, {"formula": "Al2O3", "space_group": "R-3c", "share_of_atoms": 0.312, "formation_energy_eV_per_atom": -3.308, "structure_is_from": "the Materials Project"}], "energy_above_that_mixture_meV_per_atom": 28}, "structure": {"cell": {"a": 3.714, "b": 9.712, "c": 9.615}, "sites": [["Al", "4c", 0, 0.1915, 0.25], ["Ti", "8f", 0, 0.1319, 0.5693], ["O", "4c", 0, 0.7415, 0.25], ["O", "8f", 0, 0.0542, 0.1182], ["O", "8f", 0, 0.3127, 0.085]], "relaxed_in": "r²SCAN", "before_relaxation": {"source": "a calculated one from the Alexandria database", "space_group": "Cmcm", "cell": {"a": 3.745, "b": 9.791, "c": 9.721}, "sites": [["Al", "4c", 0, 0.1915, 0.25], ["Ti", "8f", 0, 0.132, 0.5689], ["O", "4c", 0, 0.7417, 0.25], ["O", "8f", 0, 0.0537, 0.1181], ["O", "8f", 0, 0.3124, 0.0856]]}}, "notes_on_the_results": {"notes": ["The relaxed crystal is itself among the listed phases, one from Alexandria.", "It has no gap, as the valence and conduction bands overlap, by at least 0.68 eV."]}, "run_times": {"relaxation_and_ground_state": ["The learned potential PET-MAD, first guess at the structure, which DFT may not use (16 atoms): 14 s on 4 vCPUs (AMD EPYC).", "r²SCAN single point, 3 runs (16 atoms): from 8 s (180 k-points, light settings) to 24 s (576 k-points, spin-polarised) on 4 vCPUs, summing to 42 s.", "r²SCAN single point, 13 runs (spin-polarised): from 7 s (16 atoms, 180 k-points, light settings) to 33 s (64 atoms, 48 k-points, light settings) on 16 vCPUs, summing to 3.2 min.", "r²SCAN relaxation (16 atoms, 240 k-points, spin-polarised, 6 steps): 11 s on 16 vCPUs (AMD EPYC).", "r²SCAN single point, 4 runs (spin-polarised, light settings): from 13 s to 2.0 min (both of those: 16 atoms, 180 k-points) on 16 vCPUs (AMD EPYC), summing to 4.6 min.", "r²SCAN single point with band energies (16 atoms, 576 k-points, bands at 242 k-points, spin-polarised): 20 s on 16 vCPUs (AMD EPYC).", "r²SCAN single point with band energies, 2 runs (16 atoms, 576 k-points, bands at 359 k-points, spin-polarised): 4 s each on one H100 GPU.", "r²SCAN single point with band energies, 2 runs (16 atoms, 576 k-points, spin-polarised): 22 s (bands at 11 k-points) and 36 s (bands at 7 k-points) on 4 vCPUs.", "Together these used 2.3 vCPU-hours and 8 s of an H100."]}}